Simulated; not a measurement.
{"formula": "Cs6UO6", "space_group": "R-3", "property": "relaxed structure and formation energy", "method": {"name": "r²SCAN+rVV10", "program": "dft", "known_error": "On compounds of Pa to Cm in our tests, with or without rVV10, it missed over 50 measured formation enthalpies by 0.07 to 0.08 eV per atom and 147 volumes by 2.2% on average. Its competing phases and elements may have used any of our builds. Put on one zero, their energies agreed within 0.13 meV per atom in nine of ten, but about one magnetic run in fifty ended in another state."}, "notes": ["A learned potential took the relaxation's first steps, and DFT finished it. No distortion of lower symmetry was looked for, except any that an order of spins or orbitals brings, so the crystal may be unstable against one.", "The values with spin–orbit coupling rest on a further run, with no atom moved. All the others leave it out. With Pa to Cm we haven't tested the coupling's effect on the formation energy against measurement, and it can differ much between functionals and between programs.", "The hull is built from a list of measured and predicted phases of these elements, in the same method. Most of those were relaxed by a learned potential and then loosely by DFT, which in a few left the potential's cell as it was.", "In our tests the cohesive energies of Th to Cm missed by up to 1 eV per atom.", "The formation energy is relative to bcc Cs, α-U and O₂ molecules.", "Our list of phases has no other structure of this formula, so none was compared.", "Uranium has no stable isotope, so this crystal is radioactive.", "Where empty 5f levels set the gap, that in r²SCAN+rVV10 can be far narrower than a hybrid functional's, and we haven't tested it against measurement.", "With spin–orbit coupling a gap in r²SCAN+rVV10 is usually too narrow, so it needn't be nearer the real one than the gap without."], "structure": {"cell": {"a": 10.618, "c": 9.677}, "sites": [["Cs", "18f", 0.0454, 0.2443, 0.6669], ["U", "3a", 0, 0, 0], ["O", "18f", 0.0292, 0.1752, 0.1251]], "relaxed_in": "r²SCAN+rVV10", "before_relaxation": {"source": "a guess, made by putting other elements into another crystal's structure, and relaxing or resizing it with learned potentials", "space_group": "R-3", "cell": {"a": 10.713, "c": 9.946}, "sites": [["Cs", "18f", 0.0493, 0.2428, 0.6714], ["U", "3a", 0, 0, 0], ["O", "18f", 0.0322, 0.175, 0.1219]]}}, "values": {"formation_energy_eV_per_atom": -2.215, "energy_above_hull_meV_per_atom": 0, "cohesive_energy_eV_per_atom": 4.35, "band_gap_eV": 2.56, "gap_is_direct": false, "least_direct_gap_eV": 2.59, "density_g_per_cm3": 5.97, "volume_Å3_per_atom": 24.23, "magnetic_order": "none", "formation_energy_with_spin_orbit_eV_per_atom": -2.236, "band_gap_with_spin_orbit_eV": 2.29, "least_direct_gap_with_spin_orbit_eV": 2.31, "dimensions_of_bonding": 3, "is_polar": false, "nearest_neighbours_Å": {"U–O": 2.11, "Cs–O": 2.83}, "neighbours": {"Cs": "5 O (4 at 2.83 to 2.96 and 1 at 3.49 Å)", "U": "6 O at 2.11 Å [UO₆ octahedron]", "O": "1 U at 2.11 Å and 5 Cs (4 at 2.83 to 2.96 and 1 at 3.49 Å)"}, "shortest_distances_of_other_pairs_Å": {"Cs–Cs": 3.89, "Cs–U": 3.97}, "lowest_mixture_of_other_formulas": [{"formula": "Cs4UO5", "space_group": "I4/m", "share_of_atoms": 0.769, "formation_energy_eV_per_atom": -2.462, "structure_is_from": "our own calculations"}, {"formula": "Cs2O", "space_group": "R-3m", "share_of_atoms": 0.231, "formation_energy_eV_per_atom": -1.195, "structure_is_from": "the Materials Project"}], "energy_above_that_mixture_meV_per_atom": -45}, "notes_on_the_results": {"notes": ["The relaxed crystal is itself among the listed phases, one built by analogy with a form of Li₆UO₆.", "No moments survive from a start with parallel spins.", "The band gap is indirect, from the zone-boundary point k = (0.5, 0.5, 0) to the zone-boundary point k = (0, 1, 0.5). The least direct gap lies at the zone-boundary point k = (0.5, 0.5, 0). Here k is in the reciprocal axes of the conventional cell."]}, "run_times": {"relaxation_and_ground_state": ["The learned potential PET-OMat, first guess at the structure, which DFT may not use (13 atoms): 9 s on 4 vCPUs (Intel Xeon).", "r²SCAN+rVV10 single point, 2 runs (13 atoms): 12 s (3×3×3 k-mesh) and 34 s (54 k-points, spin-polarised) on 4 vCPUs (Intel Xeon).", "r²SCAN+rVV10 single point (13 atoms, 144 k-points): 4 s on 16 vCPUs (AMD EPYC).", "r²SCAN+rVV10 relaxation (13 atoms, 54 k-points, 6 steps): 18 s on 16 vCPUs (AMD EPYC).", "r²SCAN+rVV10 single point with band energies (13 atoms, 54 k-points, bands at 32 k-points): 10 s on 16 vCPUs (Intel Xeon).", "r²SCAN+rVV10 single point with band energies (13 atoms, 54 k-points, bands at 18 k-points): 27 s on 4 vCPUs (Intel Xeon).", "r²SCAN+rVV10+SOC single point with band energies, 2 runs (13 atoms, 3×3×3 k-mesh): 5 s (with a search for the band edges over many further k-points) and 12 s (bands at 9 k-points) on 16 vCPUs.", "Together these used 19 vCPU-minutes."]}}